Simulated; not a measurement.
{"formula": "Sr2IrNbO6", "space_group": "P2_1/m", "property": "band gap", "method": {"name": "HSE06, without phonons or spin–orbit coupling, but for the values that name the coupling", "program": "dft", "known_error": "We have no test on such crystals, and in our tests on nine compounds of Pd, Pt or Ir without moments, none an oxide, fluoride or chloride, HSE06 missed the measured gap by 0.3 eV on average, either way."}, "notes": ["In our tests on eight semiconductors of Ru or Ir, HSE06's gaps were 0.3 eV wider than measured on average, and r²SCAN's were the nearer in six.", "The change that spin–orbit coupling makes to the gap is from HSE06 made self-consistent with it.", "Coordinates of k are in the reciprocal axes of the conventional cell."], "structure": {"cell": {"a": 5.602, "b": 8.011, "c": 5.639, "beta": 89.75}, "sites": [["Sr", "2e", 0.0011, 0.25, 0.5077], ["Sr", "2e", 0.5069, 0.25, 0.0044], ["Ir", "2a", 0, 0, 0], ["Nb", "2d", 0.5, 0, 0.5], ["O", "2e", 0.5221, 0.25, 0.4586], ["O", "2e", 0.9458, 0.25, 0.0785], ["O", "4f", 0.2452, 0.5092, 0.2641], ["O", "4f", 0.2639, 0.0352, 0.7541]], "relaxed_in": "r²SCAN", "starting_structure": "a calculated one from the Open Quantum Materials Database"}, "values": {"band_gap_eV": 1.88, "gap_type": "indirect, but nearly direct", "valence_top_at": "zone-boundary point k = (0.5, 0, 0.5)", "conduction_bottom_at": "zone-boundary point k = (0.5, 0, 0)", "least_direct_gap_eV": 1.9, "least_direct_gap_at": "zone-boundary point k = (0.5, 0, 0)", "band_gap_with_spin_orbit_eV": 1.7, "gap_type_with_spin_orbit": "indirect", "least_direct_gap_with_spin_orbit_eV": 1.74}, "ground_state": {"method": "r²SCAN", "program": "dft", "energy_above_hull_meV_per_atom": 31, "band_gap_eV": 0.94, "band_gap_with_spin_orbit_eV": 0.81, "magnetic_order": "none"}, "run_times": {"this_property": ["HSE06 single point with band energies, 2 runs (20 atoms): 14 s (18 k-points, bands at 2 k-points) and 40 s (64 k-points, bands at 3 k-points) on 16 vCPUs.", "HSE06+SOC single point with band energies (20 atoms, 18 k-points, bands at 2 k-points): 67 s on 32 vCPUs (AMD EPYC).", "Together these used 50 vCPU-minutes."]}}